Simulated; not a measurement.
{"formula": "PrFeSi", "space_group": "P4/nmm", "property": "phonon-limited electrical resistivity", "method": {"name": "An attempt at harmonic phonons and their coupling to the electrons by linear response in r²SCAN, without spin–orbit coupling, and then at the Boltzmann equation, whose result our own script scales to the converged plasma energy", "program": "our DFT code", "known_error": "In our tests it gave 0.35 to 1.6 times the measured resistivities of 37 compounds, and typically 0.85 times, but no crystal in those tests has 4f moments."}, "notes": ["Our DFT code relaxed the crystal again in r²SCAN, where its volume is 2.8% smaller, its cell's proportions change by 6% and its atoms move by up to 0.17 Å. Linear response gave its harmonic phonons and their coupling to the electrons, on a mesh that stands for a supercell 12 Å wide. The electrons' smearing of 0.4 eV, with which the phonons were calculated, can hide a weak charge-density wave. For the sums over the Fermi surface, the phonons and their coupling were interpolated onto a much denser mesh.", "The remaining notes are on the crystal's structure and ground state.", "Pr is calculated as trivalent, with its 4f electrons held in the core, so their moment and levels are left out. Its PAW file is pslibrary's, regenerated with an added f projector that was set by agreement with VASP.", "r²SCAN puts the magnetic metals Cr, Fe and Co too low in energy beside many of their compounds, so one that has been made can seem unstable, most of all where that element is among its competing phases.", "r²SCAN can give a metal moments that are too large, or that the real one lacks, and can choose the wrong order."], "caution": "Some of these results are doubtful; see the notes after them.", "structure": {"origin_choice": 2, "cell": {"a": 4.17, "c": 6.925}, "sites": [["Pr", "2c", 0.25, 0.25, 0.3226], ["Fe", "2a", 0.75, 0.25, 0], ["Si", "2c", 0.25, 0.25, 0.8214]], "relaxed_in": "r²SCAN", "starting_structure": "a calculated one from the Materials Project"}, "values": {"resistivity_300K_microohm_cm": null}, "ground_state": {"method": "r²SCAN", "program": "our DFT code", "energy_above_hull_meV_per_atom": 70, "magnetic_order_without_4f_moments": "antiferromagnetic"}, "notes_on_the_results": {"notes": ["No value is given. The ground state has moments, which a run in PBEsol didn't keep, and this calculation is of the crystal without them.", "The run's numbers follow all the same. They may be far off.", "By the Boltzmann equation, phonons give a perfect crystal 63.0 μΩ cm at 300 K, as the inverse of its mean conductivity. It is 69.9 in the plane of a and b, and 52.6 along c.", "Carriers, in r²SCAN: a plasma energy of 3.30 eV, 1.12 states per eV per atom at the Fermi level, and a root mean square speed of 0.27 × 10⁶ m/s. The plasma energy is a root mean square over directions. It is 3.09 in the plane of a and b, and 3.68 along c. The density of states is averaged over much less than 0.1 eV, and a mean over that range differs from it.", "Scattering: λ = 0.56, and λ_tr = 0.64 with each collision counted by how much it turns the current. Half of λ_tr comes from phonons under 13.2 meV. The lifetime, by Drude's formula, is 7.14 fs.", "In μΩ cm, the resistivity is 1207 λ_tr over the square of the plasma energy in eV, times 0.95 for how fully 300 K excites the phonons, and times 0.94 for the rest: the current favours the states that scatter least, and the bands change within kT of the Fermi level. With only the temperature and the phonons' excitation changed, as in Ziman's formula, it rises by 0.367% per K at 300 K, and falls to 10.3 μΩ cm at 77 K, where that formula errs high. Half of the resistivity at 77 K comes from phonons under 12.2 meV.", "The mean free path, weighted by the current, is 2.50 nm. That is so short that a real crystal's resistivity would begin to saturate, below this value. A square wire 8 nm wide along c, the best of three directions at right angles, would have 63.4 μΩ cm, if its walls scatter every electron diffusely. Wires in other directions may differ: in our two tests on cubic metals, they gave up to 7% more in NiAl, and about twice as much in ReO₃.", "By Drude's formula, the resistivity is scaled from the plasma energy on the Fermi surface's mesh to the converged one. The mean free path isn't scaled, and its change with the mesh isn't given. With an eighth of the points on the mesh for the Fermi surface, the resistivity comes out 1% lower, and the wire's differs by 1%. The full mesh's density of states is within 3% of the converged one. The phonons' own mesh wasn't refined. At q = (0.5, 0, 0), q = (0.5, 0, 0.5), q = (0.5, 0.5, 0) and q = (0.5, 0.5, 0.5) in the reciprocal axes of the cell that is given, where a distortion would double the primitive cell, the phonons are merely interpolated, so an instability there could be missed.", "The Fermi level lies on a narrow peak, where the density of states is 32% above its mean over about 0.2 eV either way. The smeared phonons don't feel that peak, and scattering would wash it out, so λ may be too high. Spin fluctuations are left out, and if they are strong here they would add to the resistivity. The 4f moments of Pr, which would scatter the carriers too, are left out.", "The remaining notes are on the crystal's structure and ground state.", "In its magnetic order, a distortion strains the crystal by up to 0.7%, which is averaged out in the structure that is given."]}, "run_times": {"this_property": ["Our DFT code, r²SCAN single point, 2 runs (6 atoms): 6 s (72 k-points) and 10 s (720 k-points) on 4 vCPUs (Intel Xeon).", "Our DFT code, r²SCAN relaxation (6 atoms, 300 k-points, 6 steps): 14 s on 4 vCPUs (Intel Xeon).", "Our DFT code, r²SCAN DFPT electron–phonon coupling with its ground state, Boltzmann resistivity and Eliashberg equations (6 atoms, 486 k-points, 18-point q-mesh, 9,216-point fine k- and q-mesh): 8.6 min on 60 vCPUs (Intel Xeon).", "Together these used 8.6 vCPU-hours."]}}